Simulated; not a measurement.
{"formula": "PNF2", "space_group": "Cmc2_1", "property": "point defect", "of": {"defect": "interstitial F"}, "method": {"name": "r²SCAN+rVV10 supercell at one k-point, searched from several starting structures in PBEsol, relaxed in VASP, given its energies by single points in our DFT code, corrected for its size, and set against HSE06's band edges", "program": "VASP 6.6.1 for the supercells' structures, with our DFT code for their energies, our DFT code for the band edges and the permittivity, and pydefect 0.10.1 for the correction", "known_error": "This sort of defect wasn't checked systematically, but donors' levels deeper than 0.1 eV were 0.4 eV from measured ones on average, and anion vacancies' 0.6 eV, and localised holes were up to 0.8 eV too deep; formation energies were 0.5 eV off for Schottky and Frenkel pairs, nearly all in halides, and a like calculation of neutral oxygen vacancies was 0.8 eV off. All those tests but the oxygen vacancies' had VASP's energies for the supercells, and not our DFT code's. The cells weren't relaxed again in our DFT code, which would usually change the energies only slightly. A capture's relaxation and emission peak are more sensitive to that."}, "notes": ["Charges from +1 to −1 were calculated, in a supercell of 64 atoms whose images lie 9.8 Å apart. There, at one mean-value k-point, away from Γ, VASP relaxed nine defect structures with PBEsol, and then, with r²SCAN+rVV10, the best at each charge that the defect held. A relaxation stops, often at its first step in the second functional, once it is predicted to gain under 4 meV more in the first or 8 meV in the second, and that gain is counted. One that runs out of steps may have up to 50 meV left. The size correction (after Kumagai and Oba) uses a static permittivity of 2.6 to 4.9 by axis.", "The remaining notes are on the crystal's structure and ground state.", "The gap of a halide in r²SCAN+rVV10 is typically 25 to 35% too narrow, by our tests."], "caution": "Some of these results are doubtful; see the notes after them.", "structure": {"cell": {"a": 8.373, "b": 5.143, "c": 4.907}, "sites": [["P", "4a", 0, 0.144, 0], ["N", "4a", 0, 0.0999, 0.3135], ["F", "8b", 0.1399, 0.3279, 0.9304]], "relaxed_in": "r²SCAN+rVV10", "starting_structure": "a calculated one from the Materials Project"}, "values": {"host_band_gap_eV": 7.66, "stable_charges": [1, 0, -1], "transition_levels": [{"charges": "+1/0", "above_valence_band_eV": null, "below_conduction_band_eV": null}, {"charges": "0/-1", "above_valence_band_eV": 3.38, "below_conduction_band_eV": 4.28, "kind": "hole localised at the defect"}], "formation_energy_with_fermi_level_at_valence_band_top_eV": {"+1": 2.0, "0": 2.2, "-1": 5.59}, "formation_energy_with_fermi_level_in_mid_gap_eV": 1.76, "growth_for_these_energies": {"favours_the_defect": "most", "chemical_potentials_from_elements_at_0_K_eV": {"F": -3.38}, "in_equilibrium_with": ["N₂ gas at 1000 K and 1 bar", "solid PF₅ from the Materials Project"]}, "opposite_growth": {"chemical_potentials_from_elements_at_0_K_eV": {"F": -3.41}, "in_equilibrium_with": ["N₂ gas at 1000 K and 1 bar", "elemental P"], "adds_to_formation_energy_eV": 0.03}, "unpaired_electrons": {"+1": 0, "0": 1, "-1": 0}, "capture_of_a_carrier": {"charge_before": 0, "captures": "electron", "zero_phonon_line_eV": 4.28, "relaxation_energy_eV": 1.36, "mean_phonon_energy_meV": 102, "huang_rhys_factor": 13.3, "classical_barrier_to_nonradiative_capture_eV": 1.57, "emission_peak_if_radiative_eV": 2.92, "emission_width_at_300_K_eV": 0.9}}, "ground_state": {"method": "r²SCAN+rVV10", "program": "our DFT code", "energy_above_hull_meV_per_atom": 0, "magnetic_order": "none"}, "notes_on_the_results": {"notes": ["Aligned by the mean electrostatic potential, HSE06's valence-band top lies 0.71 eV below r²SCAN+rVV10's, and its conduction-band bottom 0.42 eV above r²SCAN+rVV10's, whose gap is 6.52 eV with the supercell's settings. Unless it is said below, a deep level stays put while those edges move, so its depth changes by that edge's shift.", "The formation energies and levels are from single points in our DFT code with r²SCAN+rVV10, at the same k-point, on the structures that VASP relaxed: the perfect cell's and the defect's at charges of +1, 0 and −1, and also as the trapped hole distorts it. The elements' energies are our DFT code's too, as the chemical potentials are. The structures, the spins, the orbitals that decide which states count and the relaxation that follows a capture are VASP's. So are r²SCAN's own gap and band edges above, and the energy by which the perfect crystal traps a carrier, which therefore compares only roughly with the energies here.", "The level (+1/0) isn't settled, since if the localised hole comes out too deep, it comes out too near the valence band. The crossing (+1/−1) doesn't depend on that, and lies 1.79 eV above the valence-band top. At the level (0/−1) the hole is localised on a single N (one with 2 P neighbours). Its energy is taken from the orbital that it empties, in the distorted cell with that orbital filled, since r²SCAN would spread it out, and moves with the valence-band top from r²SCAN to HSE06.", "At a charge of −1, it has 1 P at 1.58 Å, and 2 F atoms have moved 0.7 to 0.8 Å away from it. At a charge of +1, it has 1 N at 1.41 Å. At a charge of 0 the defect has the localised hole. 68% of its orbital is on one N, with 19% in all on two F nearby. The N's 2 bonds to P, of 1.51 to 1.60 Å, lengthen by 0.08 Å. Farther out, two F at 2.37 Å move most, by 0.20 to 0.25 Å.", "From its element at 0 K, whatever else that would form, it costs 3.38 eV less.", "At a charge of 0 the defect can capture an electron from the conduction-band bottom, which frees 4.28 eV. The atoms then move, by 2.0 amu^½ Å in mass-weighted distance, and give 1.36 eV to phonons, so the emission peaks at 2.92 eV. Of that relaxation, 0.33 eV is the correction for the cell's size, mostly for the ions' polarisation beyond it. The motion and its forces are only those within the cell. By the forces that set off that motion, the phonons' mean energy is 102 meV, and so the Huang–Rhys factor is 13. That makes the band 0.88 eV wide at half its height in the cold, and 0.90 eV at 300 K. The two states' parabolas cross 1.6 eV up, which is the classical barrier to capture without light. Any error in HSE06's gap passes into these energies. Stiff modes rule the phonons' mean energy, so the Huang–Rhys factor is a lower bound. The electron is taken from its band's edge, though by this method it first traps itself in this crystal, by 1.86 eV, which would lower the zero-phonon line by as much. In our tests in GaN, this method's emission peaks were 0.15 to 0.9 eV too low.", "By this method a hole also traps itself in the perfect crystal, by 0.67 eV, so no more than the rest of its depth binds it to the defect.", "These numbers aren't settled, and are only for information. Counted from the valence-band top, the runs put the level (+1/0) at 0.20 eV.", "F₂ and N₂ are taken as no richer than at 1000 K and 1 bar, and all else is at 0 K. With the Fermi level less than 2.07 eV below the conduction-band bottom its energy is below zero, so it would form until it had pushed the Fermi level back.", "The charge 0 may not be stable, since its hole moves with a band edge that may lie far beyond HSE06's. Only its likeliest places were calculated, so a lower one may have been missed. Only the nearest neighbours are listed, so longer bonds may be left out. HSE06 often makes so wide a gap too narrow, by a few tenths of an eV or, in the widest, by over 2 eV, so levels may lie further from one edge or both than is given, and one just inside the true gap may be missed. The edges' error also passes into the formation energies of charged states, and of those with a shallow or localised carrier."]}, "run_times": {"this_property": ["Our DFT code, r²SCAN single point, 2 runs (8 atoms): 6 s (96 k-points) and 10 s (392 k-points) on 4 vCPUs (AMD EPYC).", "Our DFT code, r²SCAN single point with band energies, 2 runs (8 atoms, 96 k-points): 6 s (bands at 12 k-points) and 12 s (bands at 113 k-points) on 4 vCPUs (AMD EPYC).", "Our DFT code, HSE06 single point with band energies (8 atoms, 64 k-points, bands at 3 k-points): 26 s on 16 vCPUs (AMD EPYC).", "Our DFT code, r²SCAN single point with band energies (8 atoms, 180 k-points, bands at 4 k-points): 5 s on 4 vCPUs (AMD EPYC).", "Our DFT code, r²SCAN DFPT Γ-point phonons, permittivity and Born charges with their ground state (8 atoms, 96 k-points, further k-points of its own for the field's response): 13 s on 16 vCPUs (AMD EPYC).", "pydefect, finite-size charge corrections, 17 runs: 2 to 4 s each on 4 vCPUs, summing to 38 s.", "Our DFT code, r²SCAN+rVV10 single point, 5 runs (1 k-point): from 24 s (65 atoms, charged cell) to 60 s (65 atoms, spin-polarised) on 4 vCPUs (Intel Xeon), summing to 2.9 min.", "Our DFT code, r²SCAN+rVV10 single point with band energies, 2 runs (8 atoms, 180 k-points): 10 s (bands at 4 k-points) and 11 s (bands at 18 k-points) on 4 vCPUs (Intel Xeon).", "Its runs, timed or not, include those on the perfect crystal, and any on an element, but not those behind its hull of competing phases."]}}